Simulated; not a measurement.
{"formula": "Ba3BPS7", "space_group": "Pnma", "property": "surface energy and band edges", "of": {"face": "(0 0 1)", "termination": "2 S, with P at 1.16 Å beneath it as cut"}, "method": {"name": "r²SCAN+rVV10 on a slab, with HSE06 for the band edges that are marked so", "program": "dft", "known_error": "In our tests on ten faces, ionisation energies were on average 0.4 eV off in HSE06 and 0.8 in r²SCAN, and up to 1.1 and 1.7 too low (MgO), and seven faces' affinities 0.3 and 0.4 eV off on average, and up to 0.9 and 1.2; the surface energy is untested."}, "notes": ["The band edges are the crystal's own, and leave out the face's states in the gap.", "The cut parts a slightly buckled plane of atoms, and a face that ends in the whole plane can have very different values.", "The cut breaks 17.2 Ba–S (3.30 to 3.38 Å) bonds per nm², for the two new faces together.", "The slab is bare and stoichiometric. A learned potential (PET-OMat) chose its cut and starting positions, from which r²SCAN+rVV10 relaxed it, with its middle held. A reconstruction may have been missed.", "The remaining notes are on the crystal's structure and ground state.", "The gap in r²SCAN+rVV10 is typically 20 to 30% too narrow, by our tests."], "values": {"surface_energy_J_per_m2": 0.5, "ionisation_energy_eV": 5.82, "electron_affinity_eV": 3.28, "ionisation_energy_hse06_eV": 6.23, "electron_affinity_hse06_eV": 2.97, "gap_at_face_eV": 2.41, "filled_surface_states_above_valence_top_eV": 0.13, "tensile_surface_stress_averaged_over_directions_N_per_m": 0.1, "outer_atoms_move_out_from_slab_middle_A": {"S": -0.27}}, "structure": {"cell": {"a": 8.809, "b": 6.583, "c": 21.145}, "sites": [["Ba", "4c", 0.0054, 0.25, 0.1016], ["Ba", "4c", 0.4125, 0.25, 0.7753], ["Ba", "4c", 0.4891, 0.25, 0.076], ["B", "4c", 0.2599, 0.25, 0.2259], ["P", "4c", 0.2401, 0.25, 0.9433], ["S", "4c", 0.0939, 0.25, 0.8685], ["S", "4c", 0.2067, 0.25, 0.3094], ["S", "4c", 0.4655, 0.25, 0.9189], ["S", "8d", 0.213, 0.5023, 0.998], ["S", "8d", 0.2215, 0.5152, 0.6814]], "relaxed_in": "r²SCAN+rVV10", "starting_structure": "a measured one from the Crystallography Open Database", "slab": {"atoms": 96, "thickness_A": 42.3, "surface_cell": {"a": 6.58, "b": 8.81, "gamma": 90.0}}}, "ground_state": {"method": "r²SCAN+rVV10", "program": "dft", "energy_above_hull_meV_per_atom": 0, "magnetic_order": "none"}, "run_times": {"this_property": ["The learned potential PET-OMat, first guess at the structure, which DFT may not use (48 atoms): 9 s on 4 vCPUs (AMD EPYC).", "The learned potential PET-OMat, screening and relaxations of candidate slabs, 4 runs: from 2.2 min (at most 128 atoms, 1 face) to 13 min (at most 200 atoms, 4 faces) on 16 vCPUs (AMD EPYC), summing to 29 min.", "r²SCAN+rVV10 relaxation in a fixed cell, 5 runs (cell with vacuum): from 29 s (48 atoms, 6 k-points, 8 steps) to 97 s (144 atoms, 3 k-points, 7 steps) on 16 vCPUs (AMD EPYC), summing to 4.9 min.", "r²SCAN+rVV10 single point, 10 runs: from 12 s (48 atoms, 12 k-points) to 72 s (144 atoms, 4 k-points, cell with vacuum) on 16 vCPUs (AMD EPYC), summing to 5.5 min.", "r²SCAN+rVV10 single point with band energies, 4 runs: from 12 s (48 atoms, 8 k-points, bands at 1 k-point) to 3.0 min (144 atoms, 4 k-points, bands at 10 k-points, cell with vacuum) on 16 vCPUs (AMD EPYC), summing to 4.9 min.", "HSE06 single point with band energies (48 atoms, 6 k-points, bands at 2 k-points): 42 s on 32 vCPUs (AMD EPYC).", "HSE06 single point, 2 runs (cell with vacuum): 51 s (48 atoms, 4 k-points) and 3.1 min (96 atoms, 2 k-points) on 16 vCPUs (AMD EPYC).", "Together these used 13 vCPU-hours.", "These runs were for 3 cuts of its faces together."]}}